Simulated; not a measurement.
{"material": "amorphous SiO₂/largely crystalline HfO₂ with an oxide layer of 75% Ti and 25% Mg", "family": "dipole layers between amorphous silica and largely crystalline hafnia", "design": {"dopant": "Mg", "codopant": "Ti", "share": 75}, "added_cations_1e14_per_cm2": {"Mg": 1.81, "Ti": 5.44}, "method": "Learned potentials made this structure. NEP89 quenched the two films, and PET-MAD relaxed them, and then, with every mass set to 25 u, melted the middle of the stack at 5000 K, held it at 3200 K for 4.5 ps, cooled it to 1400 K in 9 ps and then to 100 K, and relaxed it. r²SCAN at 500 eV (PAW, Γ point, dipole correction) then relaxed it for up to 12 steps, towards 0.12 eV/Å. Atoms tagged 0 stayed where the potentials put them, and those tagged 2 moved as one body. The undoped stacks' and crystalline oxides' values were calculated beforehand in the DFT code, with the same PAW files. A threshold shift is the vacuum step of a blank, which is the same stack with a layer of HfO₂, less this stack's.", "check_against_measurements": "This method missed its check: for six elements, differences between mean shifts were 0.32 V off, where 0.25 was allowed and predicting no change gives 0.44. That supports a large change's direction, and not its size. The other quantities are unchecked. Measured with Ti alone, in other stacks: about +0.25 V for 1 nm of its oxide (Maeng et al., Applied Physics Letters 96, 082905, 2010).", "limits": "There is no silicon channel, gate metal or fixed charge, and the layer was put at the interface by hand. The potentials have no explicit long-range electrostatics. PET-MAD's energies favour large dipoles more than r²SCAN's do, so it probably exaggerates differences between layers. The slab's free faces can set its gap. The melt's height is fixed by an assumed volume for each oxide, which the added thickness mostly repeats.", "note": "This is one small glass. Its step scatters from glass to glass by 0.6 to 1.2 V, depending on the layer, so only the mean of many is a prediction. A state's shares are as the DFT code divides it among the atoms, and another division would give other shares.", "zero_of_the_shifts": "The blank only adds HfO₂ to HfO₂, which should shift nothing, yet its vacuum step lies 0.26 ± 0.05 V from that of the stack with no layer, for an unknown cause. So the zero of these shifts is unsure by about that much, and those from the blank were mostly more negative than the measured ones. This layer's mean shift is negative from the blank and positive from the stack with no layer, so the calculation doesn't show which way it moves a threshold.", "threshold_shift_of_all_cells_V": {"mean": -0.209, "standard_error": 0.064, "cells": 125, "mean_from_the_stack_with_no_layer": 0.057}, "r2SCAN": {"vacuum_step_hafnia_less_silica_eV": -2.99, "slab_gap_eV": 2.047, "highest_filled_state_shares": {"O": 0.95, "Si": 0.04, "Hf": 0.0, "Mg": 0.0, "Ti": 0.01}, "lowest_empty_state_shares": {"O": 0.19, "Si": 0.0, "Hf": 0.03, "Mg": 0.0, "Ti": 0.78}, "threshold_shift_V": 2.223, "largest_force_left_eV_per_angstrom": 0.097, "dopants": {"Mg": {"effective_coordination_number": 4.56, "oxygen_bond_angstrom": 2.055, "share_of_its_oxygens_on_Si": 0.3, "share_of_its_oxygens_on_Hf": 0.9}, "Ti": {"effective_coordination_number": 4.49, "oxygen_bond_angstrom": 1.878, "share_of_its_oxygens_on_Si": 0.5, "share_of_its_oxygens_on_Hf": 0.46}}, "Si_O_Si_bridges": 39, "oxygens_on_one_Si": 18, "O_O_bonds": 0}, "structure_from_the_learned_potentials": {"cell_angstrom": [10.5, 10.5, 29.0], "elements": "O Si Si O O Si Si O O Si O O O O O O Si Si O O O O O Si O O O O O Si O O Si Si Si O O O O O Si O Si O O Si O Si O O O O O O Si Si Si O Si O Si O O O O O Si Si Si O O O O O Hf O O O O O Hf O Hf O Hf O O O O Hf O O O O O Hf O Hf Hf O Hf O O Hf Hf O O O O Hf O O Hf O O Hf Hf O Hf Hf O Hf Hf O O O Hf O O O O Hf O Hf O O Hf Hf O O O O O O O O O O Mg Ti O O O O O Ti Ti O O O Ti O Mg O Ti Ti", "tags": "1000100101101101111100110000111110100111001011001001100111001011001001112222122121212212112222211222212112121122122112121111112121122112221111111111111111111111111111", "positions_angstrom": [[1.91, 6.049, 10.518], [0.858, 0.258, 6.675], [0.683, 7.931, 6.327], [0.767, 7.976, 7.957], [1.368, 0.972, 13.347], [5.648, 7.048, 6.581], [1.409, 3.101, 6.74], [4.037, 4.798, 16.562], [6.904, 7.275, 5.529], [4.112, 1.084, 11.54], [1.3, 8.738, 12.928], [8.52, 2.298, 8.202], [4.145, 2.06, 12.8], [7.925, 9.689, 11.474], [2.857, 6.079, 8.047], [3.177, 10.286, 11.882], [4.787, 6.857, 11.873], [7.279, 0.934, 15.963], [10.197, 2.686, 13.282], [1.654, 8.676, 10.326], [10.346, 3.455, 6.482], [1.143, 9.414, 5.793], [0.934, 6.194, 13.158], [9.014, 0.122, 10.654], [4.306, 6.373, 5.926], [8.108, 4.556, 6.981], [7.948, 8.412, 7.614], [8.141, 2.042, 5.729], [8.096, 1.512, 10.429], [8.13, 2.925, 9.635], [1.389, 2.697, 11.034], [4.48, 6.448, 10.327], [8.492, 9.005, 14.887], [8.178, 8.204, 5.993], [6.327, 9.549, 11.143], [1.36, 10.481, 8.198], [1.685, 6.778, 5.799], [3.529, 1.634, 10.098], [6.267, 9.305, 9.563], [3.392, 6.648, 12.712], [8.206, 0.493, 6.283], [6.148, 6.028, 7.73], [0.588, 1.895, 12.174], [6.993, 0.261, 7.378], [7.945, 5.4, 15.16], [2.19, 10.021, 13.113], [1.627, 2.932, 8.327], [8.802, 3.104, 6.806], [9.821, 9.742, 9.549], [5.395, 8.51, 7.311], [6.852, 3.969, 9.232], [9.246, 3.973, 10.274], [5.808, 5.952, 12.762], [9.749, 0.4, 6.797], [2.838, 5.842, 6.453], [2.455, 2.817, 9.765], [9.002, 5.582, 10.637], [8.274, 5.476, 12.094], [6.639, 9.308, 8.046], [1.596, 1.596, 6.107], [2.348, 5.965, 13.82], [2.412, 4.269, 6.167], [10.012, 6.802, 10.91], [5.608, 0.455, 11.408], [9.667, 7.594, 5.804], [8.064, 9.692, 5.288], [3.175, 5.721, 9.617], [0.899, 9.18, 9.048], [7.376, 5.182, 8.298], [8.231, 6.116, 9.304], [10.191, 0.703, 11.579], [3.393, 4.126, 9.755], [4.622, 6.58, 21.901], [4.292, 8.33, 23.712], [3.143, 10.08, 23.286], [7.1, 4.83, 23.665], [6.118, 10.003, 18.306], [9.545, 8.333, 23.709], [7.143, 10.083, 21.706], [9.547, 10.156, 18.435], [0.479, 1.33, 22.179], [8.661, 4.932, 19.966], [5.736, 4.829, 22.187], [5.895, 8.029, 20.067], [3.146, 3.08, 23.283], [1.848, 4.835, 23.662], [4.077, 8.707, 16.654], [7.149, 6.574, 21.704], [3.107, 8.471, 19.909], [5.254, 1.443, 18.079], [4.619, 3.08, 21.893], [4.618, 10.083, 21.901], [9.87, 6.584, 21.896], [1.847, 1.33, 23.652], [9.544, 4.835, 23.712], [7.725, 10.303, 19.516], [1.037, 1.44, 19.571], [8.399, 6.58, 23.289], [5.734, 1.332, 22.19], [9.542, 1.326, 23.707], [8.397, 3.081, 23.294], [3.09, 10.06, 14.512], [1.894, 3.084, 21.699], [2.104, 3.254, 19.602], [2.671, 10.17, 16.488], [7.149, 3.081, 21.708], [8.415, 8.329, 19.516], [9.87, 3.084, 21.904], [0.727, 4.801, 20.064], [2.505, 3.575, 16.18], [9.863, 10.08, 21.891], [7.103, 8.33, 23.658], [10.009, 1.572, 18.098], [1.894, 10.077, 21.698], [1.898, 6.58, 21.699], [7.558, 3.186, 19.616], [4.603, 8.694, 18.676], [4.288, 1.335, 23.711], [10.065, 8.191, 18.17], [3.146, 6.579, 23.287], [3.58, 0.116, 18.34], [4.808, 4.767, 18.504], [2.166, 6.714, 19.606], [3.267, 4.947, 19.85], [0.823, 6.458, 18.09], [7.226, 9.935, 15.331], [0.484, 4.834, 22.184], [6.074, 4.846, 20.117], [1.85, 8.332, 23.656], [5.901, 6.988, 15.506], [1.243, 9.3, 17.483], [8.397, 10.08, 23.288], [7.1, 1.334, 23.666], [7.409, 6.579, 19.636], [2.365, 4.425, 14.428], [4.29, 4.826, 23.706], [0.483, 8.334, 22.181], [5.732, 8.331, 22.187], [3.12, 1.72, 16.048], [6.13, 1.44, 19.965], [3.747, 2.847, 18.512], [0.598, 8.23, 19.993], [5.536, 8.324, 11.878], [7.804, 1.14, 17.506], [9.131, 3.42, 18.089], [8.792, 8.118, 16.274], [9.682, 10.027, 14.52], [6.353, 6.188, 17.897], [4.331, 1.286, 14.488], [7.516, 6.576, 16.382], [1.192, 3.709, 17.787], [3.856, 6.74, 18.182], [6.216, 3.294, 18.083], [0.324, 1.549, 16.217], [8.261, 1.822, 15.034], [4.214, 6.841, 16.211], [9.975, 1.366, 14.583], [5.696, 1.345, 16.006], [8.054, 7.884, 13.808], [2.787, 6.823, 15.173], [1.107, 7.3, 11.581], [8.859, 6.343, 17.954], [1.818, 9.964, 19.639], [8.752, 1.552, 19.901], [10.043, 4.969, 18.579], [7.438, 6.182, 13.473]]}, "structure_after_r2SCAN": {"cell_angstrom": [10.5, 10.5, 29.0], "elements": "O Si Si O O Si Si O O Si O O O O O O Si Si O O O O O Si O O O O O Si O O Si Si Si O O O O O Si O Si O O Si O Si O O O O O O Si Si Si O Si O Si O O O O O Si Si Si O O O O O Hf O O O O O Hf O Hf O Hf O O O O Hf O O O O O Hf O Hf Hf O Hf O O Hf Hf O O O O Hf O O Hf O O Hf Hf O Hf Hf O Hf Hf O O O Hf O O O O Hf O Hf O O Hf Hf O O O O O O O O O O Mg Ti O O O O O Ti Ti O O O Ti O Mg O Ti Ti", "tags": "1000100101101101111100110000111110100111001011001001100111001011001001112222122121212212112222211222212112121122122112121111112121122112221111111111111111111111111111", "positions_angstrom": [[2.023, 6.06, 10.573], [0.858, 0.258, 6.675], [0.683, 7.931, 6.327], [0.767, 7.976, 7.957], [1.406, 1.081, 13.252], [5.648, 7.048, 6.581], [1.409, 3.101, 6.74], [4.127, 5.175, 16.472], [6.904, 7.275, 5.529], [4.177, 1.15, 11.436], [1.364, 8.829, 12.891], [8.52, 2.298, 8.202], [4.195, 2.2, 12.63], [7.985, 9.734, 11.505], [2.857, 6.079, 8.047], [3.211, 10.385, 11.801], [4.873, 6.891, 11.847], [7.378, 1.252, 15.84], [10.338, 2.872, 13.188], [1.726, 8.698, 10.294], [10.346, 3.455, 6.482], [1.143, 9.414, 5.793], [0.986, 6.308, 13.124], [9.04, 0.172, 10.643], [4.306, 6.373, 5.926], [8.108, 4.556, 6.981], [7.948, 8.412, 7.614], [8.141, 2.042, 5.729], [8.061, 1.512, 10.41], [8.118, 2.929, 9.626], [1.517, 2.774, 10.971], [4.548, 6.487, 10.307], [8.551, 9.285, 14.811], [8.178, 8.204, 5.993], [6.394, 9.584, 11.146], [1.36, 10.481, 8.198], [1.685, 6.778, 5.799], [3.623, 1.654, 9.974], [6.322, 9.308, 9.578], [3.521, 6.733, 12.745], [8.206, 0.493, 6.283], [6.148, 6.028, 7.73], [0.66, 2.013, 12.075], [6.993, 0.261, 7.378], [7.927, 5.643, 15.145], [2.235, 10.128, 13.039], [1.627, 2.932, 8.327], [8.802, 3.104, 6.806], [9.847, 9.734, 9.589], [5.395, 8.51, 7.311], [6.852, 3.969, 9.232], [9.245, 3.964, 10.286], [5.914, 5.963, 12.696], [9.749, 0.4, 6.797], [2.838, 5.842, 6.453], [2.552, 2.849, 9.687], [9.066, 5.59, 10.6], [8.426, 5.574, 12.112], [6.639, 9.308, 8.046], [1.596, 1.596, 6.107], [2.399, 6.14, 13.8], [2.412, 4.269, 6.167], [10.102, 6.8, 10.782], [5.659, 0.478, 11.413], [9.667, 7.594, 5.804], [8.064, 9.692, 5.288], [3.243, 5.745, 9.601], [0.899, 9.18, 9.048], [7.376, 5.182, 8.298], [8.224, 6.11, 9.314], [10.222, 0.859, 11.487], [3.492, 4.153, 9.69], [4.691, 6.96, 21.786], [4.361, 8.71, 23.596], [3.212, 10.46, 23.17], [7.17, 5.21, 23.55], [6.164, 10.377, 18.172], [9.614, 8.713, 23.594], [7.212, 10.463, 21.591], [9.619, 10.515, 18.365], [0.549, 1.71, 22.064], [8.72, 5.292, 19.872], [5.805, 5.209, 22.072], [5.966, 8.415, 19.955], [3.215, 3.46, 23.168], [1.918, 5.215, 23.546], [4.101, 9.053, 16.565], [7.218, 6.954, 21.589], [3.172, 8.842, 19.816], [5.292, 1.798, 17.92], [4.688, 3.46, 21.777], [4.687, 10.463, 21.786], [9.94, 6.964, 21.781], [1.916, 1.71, 23.536], [9.613, 5.215, 23.597], [7.773, 10.662, 19.388], [1.085, 1.811, 19.496], [8.468, 6.96, 23.174], [5.804, 1.712, 22.075], [9.611, 1.706, 23.592], [8.467, 3.461, 23.179], [3.134, 10.272, 14.434], [1.963, 3.464, 21.584], [2.138, 3.63, 19.487], [2.686, 10.504, 16.383], [7.219, 3.461, 21.592], [8.473, 8.691, 19.41], [9.939, 3.464, 21.788], [0.781, 5.16, 19.959], [2.644, 3.839, 16.192], [9.933, 10.46, 21.776], [7.172, 8.71, 23.542], [10.061, 1.924, 17.997], [1.963, 10.457, 21.583], [1.968, 6.96, 21.584], [7.602, 3.543, 19.496], [4.652, 9.064, 18.568], [4.358, 1.715, 23.596], [10.115, 8.547, 18.063], [3.215, 6.959, 23.172], [3.626, 0.477, 18.237], [4.861, 5.145, 18.399], [2.224, 7.091, 19.496], [3.317, 5.3, 19.739], [0.87, 6.805, 18.006], [7.295, 10.249, 15.212], [0.554, 5.214, 22.069], [6.136, 5.225, 20.004], [1.92, 8.712, 23.541], [5.894, 7.311, 15.403], [1.306, 9.611, 17.421], [8.467, 10.46, 23.172], [7.169, 1.714, 23.551], [7.471, 6.949, 19.518], [2.468, 4.619, 14.432], [4.36, 5.206, 23.591], [0.553, 8.714, 22.066], [5.801, 8.711, 22.072], [3.26, 1.998, 15.941], [6.154, 1.817, 19.836], [3.743, 3.237, 18.3], [0.664, 8.595, 19.9], [5.63, 8.348, 11.892], [7.892, 1.472, 17.386], [9.16, 3.767, 17.99], [8.847, 8.48, 16.238], [9.76, 10.261, 14.407], [6.4, 6.578, 17.793], [4.407, 1.52, 14.353], [7.524, 6.941, 16.249], [1.213, 4.031, 17.683], [3.901, 7.106, 18.096], [6.248, 3.65, 17.972], [0.478, 1.731, 16.165], [8.407, 2.099, 14.929], [4.211, 7.189, 16.109], [10.111, 1.595, 14.506], [5.805, 1.693, 15.872], [8.083, 8.054, 13.867], [2.741, 7.083, 15.128], [1.155, 7.354, 11.516], [8.899, 6.684, 17.852], [1.873, 10.323, 19.521], [8.782, 1.912, 19.792], [10.071, 5.325, 18.476], [7.521, 6.326, 13.407]]}, "run_times": ["melt and quench of 2 cells with the learned potential PET-MAD, 64 runs (166 atoms): 2,293 to 5,733 s each on 4 vCPUs (AMD EPYC, Intel Xeon).", "r²SCAN relaxation, 127 runs (166 atoms): 90 to 1,188 s each on 16 vCPUs (AMD EPYC, Intel Xeon).", "HSE06 single point, 4 runs (166 atoms): 429 to 590 s each on 16 vCPUs (AMD EPYC)."]}